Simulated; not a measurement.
{"formula": "Cs3NaBe2F8", "space_group": "P-3m1", "property": "relaxed structure and formation energy", "method": {"name": "r²SCAN", "program": "dft", "known_error": "On oxides and halides in our tests, it missed measured formation enthalpies by 0.07 eV per atom and volumes by 1% on average. Its competing phases and elements may have used any of our builds. Put on one zero, their energies agreed within 0.13 meV per atom in nine of ten, but about one magnetic run in fifty ended in another state."}, "notes": ["A learned potential took the relaxation's first steps, and DFT finished it. No distortion of lower symmetry was looked for, except any that an order of spins or orbitals brings, so the crystal may be unstable against one.", "The hull is built from a list of measured and predicted phases of these elements, in the same method. Most of those were relaxed by a learned potential and then loosely by DFT, which in a few left the potential's cell as it was.", "A label such as Cs1 counts that element's sites, in the structure's order.", "The formation energy is relative to bcc Cs, bcc Na, hcp Be and F₂ molecules.", "Our list of phases has no other structure of this formula, so none was compared.", "The gap of a halide in r²SCAN is typically 25 to 35% too narrow, by our tests."], "values": {"formation_energy_eV_per_atom": -3.292, "energy_above_hull_meV_per_atom": 5, "cohesive_energy_eV_per_atom": 4.56, "band_gap_eV": 7.8, "gap_is_direct": false, "least_direct_gap_eV": 7.88, "density_g_per_cm3": 4.11, "volume_Å3_per_atom": 17.09, "magnetic_order": "none", "dimensions_of_bonding": 3, "is_polar": false, "nearest_neighbours_Å": {"Be–F": 1.53, "Na–F": 2.35, "Cs–F": 2.92}, "neighbours": {"Cs1": "12 F (6 at 3.26 and 6 at 3.47 Å)", "Cs2": "10 F (1 at 2.92, 6 at 2.98 and 3 at 3.23 Å) [3 more F at 3.89 Å]", "Na": "6 F at 2.35 Å [NaF₆ octahedron]", "Be": "4 F (1 at 1.53 and 3 at 1.57 Å) [BeF₄ tetrahedron]", "F1": "1 Be at 1.53 Å and 4 Cs (1 at 2.92 and 3 at 3.47 Å)", "F2": "1 Be at 1.57 Å, 1 Na at 2.35 Å and 4 Cs (2 at 2.98, 1 at 3.23 and 1 at 3.26 Å)"}, "shortest_distances_of_other_pairs_Å": {"Cs–Be": 3.41, "Cs–Na": 3.76, "Na–Be": 3.9}, "lowest_mixture_of_other_formulas": [{"formula": "Cs2BeF4", "space_group": "Pnma", "share_of_atoms": 0.75, "formation_energy_eV_per_atom": -3.312, "structure_is_from": "the Materials Project"}, {"formula": "Na2BeF4", "space_group": "Pnma", "share_of_atoms": 0.25, "formation_energy_eV_per_atom": -3.252, "structure_is_from": "the Materials Project"}], "energy_above_that_mixture_meV_per_atom": 5}, "structure": {"cell": {"a": 5.931, "c": 7.857}, "sites": [["Cs", "1a", 0, 0, 0], ["Cs", "2d", "1/3", "2/3", 0.3026], ["Na", "1b", 0, 0, 0.5], ["Be", "2d", "1/3", "2/3", 0.7369], ["F", "2d", "1/3", "2/3", 0.9311], ["F", "6i", 0.1896, 0.8104, 0.6677]], "relaxed_in": "r²SCAN", "before_relaxation": {"source": "a calculated one, made by putting other elements into a structure from the Materials Project or the Crystallography Open Database and relaxing it with the learned potential PET-OMat", "space_group": "P-3m1", "cell": {"a": 6.074, "c": 7.914}, "sites": [["Cs", "1a", 0, 0, 0], ["Cs", "2d", "1/3", "2/3", 0.306], ["Na", "1b", 0, 0, 0.5], ["Be", "2d", "1/3", "2/3", 0.7413], ["F", "2d", "1/3", "2/3", 0.936], ["F", "6i", 0.1908, 0.8092, 0.6712]]}}, "notes_on_the_results": {"notes": ["Through its 6 F, Na shares corners with 6 Be. Through its 4 F, Be shares corners with 3 Na. That count leaves out Cs.", "No moments survive from a start with parallel spins.", "The band gap is indirect, from K to Γ. The least direct gap lies at Γ."]}, "run_times": {"relaxation_and_ground_state": ["The learned potential PET-MAD, first guess at the structure, which DFT may not use (14 atoms): 13 s on 4 vCPUs (AMD EPYC).", "r²SCAN single point, 2 runs (14 atoms): 14 s (48 k-points, spin-polarised) and 17 s (240 k-points) on 4 vCPUs (Intel Xeon).", "r²SCAN relaxation (14 atoms, 48 k-points, 5 steps): 12 s on 4 vCPUs (Intel Xeon).", "r²SCAN single point with band energies, 2 runs (14 atoms, 48 k-points): 8 s (bands at 7 k-points) and 21 s (bands at 39 k-points) on 4 vCPUs (Intel Xeon).", "Together these used 5.7 vCPU-minutes."]}}